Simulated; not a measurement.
{"formula": "Hf3RhAu2Al3", "space_group": "P-62m", "property": "Mössbauer parameters", "of": {"nucleus": "197Au"}, "method": {"name": "r²SCAN", "program": "dft", "known_error": "Those of linear gold(I) were 11 to 38% too small, and those of square-planar gold(III) up to 1.9 mm/s off, most of all where the measured one is near zero."}, "notes": ["Spin–orbit coupling is left out, which can move the gradients at and beside Hf and Au. In our tests it moved some heavy elements' by next to nothing, and Bi's in Bi₂Se₃ by over half.", "The line was fitted to shifts from −1.47 to +2.45 mm/s, so one outside that range may be further off."], "values": {"sites": {"Au": {"isomer_shift_mm_per_s": null, "quadrupole_splitting_mm_per_s": -1.46, "Vzz_1e21_V_per_m2": -13.7, "asymmetry": 0, "Vzz_axis": "along c"}}}, "structure": {"cell": {"a": 6.694, "c": 4.101}, "sites": [["Hf", "3f", 0.4109, 0, 0], ["Rh", "1a", 0, 0, 0], ["Au", "2d", "1/3", "2/3", 0.5], ["Al", "3g", 0.7602, 0, 0.5]], "relaxed_in": "r²SCAN", "starting_structure": "a calculated one from the Open Quantum Materials Database"}, "ground_state": {"method": "r²SCAN", "program": "dft", "energy_above_hull_meV_per_atom": 0, "magnetic_order": "none"}, "notes_on_the_results": {"notes": ["The parameters are for atoms at rest. Velocities are for the γ ray of 77.3 keV. The splitting has the sign of eQVzz, for the ground level's tabulated quadrupole moment Q of +547 mb (Stone, IAEA, INDC(NDS)-0833, 2021).", "At Au the isomer shift comes out as +6.07 mm/s.", "By Löwdin's projections in the DFT code, Au's d orbitals hold 9.42 electrons, and dxy + dx²−y² − (dxz + dyz)/2 − dz² is +0.02, with z along the axis of Vzz. These counts move charge from anions to cations, so they compare only between sites with like neighbours, and to about 0.03 electron. A positive imbalance makes Vzz more positive, but uneven p orbitals, which aren't counted, often outweigh it.", "The isomer shift is against a source in Pt, from the density at the nucleus by a straight line that is fitted to the measured shifts of 12 sites. It misses those by nearly a fifth of their range, so the shift isn't given as a value."]}, "run_times": {"this_property": ["r²SCAN single point with electric field gradients (9 atoms, 2,880 k-points): 98 s on 4 vCPUs (Intel Xeon).", "r²SCAN single point with electric field gradients on a coarser k-mesh as a check (9 atoms, 1,600 k-points): 65 s on 4 vCPUs (Intel Xeon).", "r²SCAN single point (9 atoms, 768 k-points): 42 s on 4 vCPUs (AMD EPYC).", "Together these used 14 vCPU-minutes."]}}